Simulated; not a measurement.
{"material": "amorphous SiO₂/largely crystalline HfO₂ with an oxide layer of 50% Al and 50% Zr", "family": "dipole layers between amorphous silica and largely crystalline hafnia", "design": {"dopant": "Al", "codopant": "Zr", "share": 50}, "added_cations_1e14_per_cm2": {"Al": 3.63, "Zr": 3.63}, "method": "Learned potentials made this structure. NEP89 quenched the two films, and PET-MAD relaxed them, and then, with every mass set to 25 u, melted the middle of the stack at 5000 K, held it at 3200 K for 4.5 ps, cooled it to 1400 K in 9 ps and then to 100 K, and relaxed it. r²SCAN at 500 eV (PAW, Γ point, dipole correction) then relaxed it for up to 12 steps, towards 0.12 eV/Å. Atoms tagged 0 stayed where the potentials put them, and those tagged 2 moved as one body. The undoped stacks' and crystalline oxides' values were calculated beforehand in the DFT code, with the same PAW files. A threshold shift is the vacuum step of a blank, which is the same stack with a layer of HfO₂, less this stack's.", "check_against_measurements": "This method missed its check: for six elements, differences between mean shifts were 0.32 V off, where 0.25 was allowed and predicting no change gives 0.44. That supports a large change's direction, and not its size. The other quantities are unchecked. Measured with Al alone, in other stacks: +40 mV for each 10¹⁴/cm² (Suarez-Segovia et al., IEEE Electron Device Letters), and +0.12 V for 0.56 nm of its oxide (Zheng et al., IEEE Transactions on Electron Devices, 2022). No measured shift was compared for Zr.", "limits": "There is no silicon channel, gate metal or fixed charge, and the layer was put at the interface by hand. The potentials have no explicit long-range electrostatics. PET-MAD's energies favour large dipoles more than r²SCAN's do, so it probably exaggerates differences between layers. The slab's free faces can set its gap. The melt's height is fixed by an assumed volume for each oxide, which the added thickness mostly repeats.", "note": "This is one small glass. Its step scatters from glass to glass by 0.6 to 1.2 V, depending on the layer, so only the mean of many is a prediction. A state's shares are as the DFT code divides it among the atoms, and another division would give other shares.", "zero_of_the_shifts": "The blank only adds HfO₂ to HfO₂, which should shift nothing, yet its vacuum step lies 0.26 ± 0.05 V from that of the stack with no layer, for an unknown cause. So the zero of these shifts is unsure by about that much, and those from the blank were mostly more negative than the measured ones.", "threshold_shift_of_all_cells_V": {"mean": 0.092, "standard_error": 0.076, "cells": 128, "mean_from_the_stack_with_no_layer": 0.357}, "r2SCAN": {"vacuum_step_hafnia_less_silica_eV": -0.459, "slab_gap_eV": 3.901, "highest_filled_state_shares": {"O": 0.96, "Si": 0.0, "Hf": 0.04, "Zr": 0.0, "Al": 0.0}, "lowest_empty_state_shares": {"O": 0.32, "Si": 0.01, "Hf": 0.19, "Zr": 0.47, "Al": 0.0}, "threshold_shift_V": -1.164, "largest_force_left_eV_per_angstrom": 0.112, "dopants": {"Al": {"effective_coordination_number": 4.38, "oxygen_bond_angstrom": 1.817, "share_of_its_oxygens_on_Si": 0.29, "share_of_its_oxygens_on_Hf": 0.5}, "Zr": {"effective_coordination_number": 5.34, "oxygen_bond_angstrom": 2.095, "share_of_its_oxygens_on_Si": 0.35, "share_of_its_oxygens_on_Hf": 0.5}}, "Si_O_Si_bridges": 43, "oxygens_on_one_Si": 10, "O_O_bonds": 0}, "structure_from_the_learned_potentials": {"cell_angstrom": [10.5, 10.5, 29.0], "elements": "O Si O Si O O O Si Si Si Si O O O O O O O Si O O O O O O O O Si Si O O O Si Si Si Si O O O O O Si O Si Si O O Si O O O Si Si Si O O Si O O O O O O O O O O Si Si O O Si O O O O Hf O Hf O Hf O O O O O O O Hf O O O O Hf O Hf Hf Hf Hf Hf O O O O O O O O Hf Hf O O O O O O O O Hf Hf O O Hf O Hf O O Hf O Hf O Hf O O Hf O Hf O Hf Hf O Hf O O O Zr O O O O O O Al Al O O Zr O Al O O Zr O Zr O Al", "tags": "1110001101110111100011001101110100101100111100011110000000010000010000011221121111111212211212212211222212111121112221121222222221121121221211221111111111111111111111", "positions_angstrom": [[6.107, 4.194, 11.867], [1.594, 1.558, 12.225], [6.523, 2.398, 10.129], [8.991, 2.382, 6.534], [5.299, 9.043, 7.433], [9.316, 6.219, 5.448], [0.993, 10.128, 17.451], [6.131, 3.056, 15.906], [4.609, 7.704, 8.016], [0.794, 5.494, 10.471], [6.41, 2.573, 11.754], [1.206, 8.628, 12.312], [9.418, 9.768, 7.796], [3.767, 8.703, 12.203], [7.011, 5.565, 9.918], [1.53, 6.967, 10.248], [4.391, 5.012, 9.77], [3.86, 3.095, 8.321], [1.38, 1.75, 6.893], [6.755, 5.609, 5.44], [0.798, 5.194, 12.039], [4.61, 7.862, 9.66], [10.026, 8.776, 5.447], [5.055, 3.831, 6.182], [5.14, 1.942, 12.53], [8.758, 1.04, 10.108], [8.08, 2.36, 7.888], [4.916, 8.011, 11.264], [1.11, 8.469, 10.682], [0.009, 1.394, 12.034], [10.437, 7.407, 7.646], [9.121, 7.312, 14.204], [5.292, 5.45, 6.114], [2.692, 6.386, 6.465], [2.493, 0.627, 9.522], [8.342, 5.941, 9.074], [5.046, 6.424, 11.746], [9.755, 5.535, 9.849], [0.071, 2.704, 6.806], [8.96, 0.892, 5.83], [1.812, 4.396, 9.795], [2.512, 9.263, 13.094], [10.106, 8.661, 10.143], [8.961, 0.975, 11.728], [9.948, 10.167, 6.297], [8.339, 5.241, 7.633], [8.464, 3.611, 5.615], [7.528, 1.528, 9.171], [8.713, 10.006, 12.309], [2.402, 8.798, 14.653], [6.325, 8.665, 11.627], [4.161, 2.634, 6.799], [5.199, 0.071, 7.948], [8.218, 5.172, 6.014], [0.951, 0.298, 6.295], [2.693, 2.35, 6.128], [10.4, 7.28, 6.015], [2.547, 5.174, 7.558], [3.906, 0.121, 8.926], [1.884, 9.683, 9.96], [8.208, 7.57, 8.915], [5.4, 6.366, 7.481], [3.919, 6.022, 5.431], [6.625, 0.3, 8.656], [1.715, 1.569, 8.456], [2.431, 1.577, 10.833], [4.995, 1.237, 6.822], [9.597, 8.398, 8.645], [3.162, 4.442, 8.886], [3.12, 7.67, 7.359], [1.366, 6.71, 5.613], [5.657, 5.266, 10.725], [4.476, 6.264, 15.211], [1.885, 9.736, 23.565], [1.886, 6.238, 23.569], [9.279, 6.857, 18.827], [1.885, 2.599, 16.892], [1.883, 2.736, 23.565], [2.852, 5.65, 16.315], [0.965, 6.264, 19.775], [4.19, 0.976, 19.443], [2.821, 3.715, 15.513], [0.459, 4.091, 17.52], [3.04, 4.216, 17.966], [5.245, 9.805, 19.97], [4.29, 4.488, 21.556], [9.886, 8.284, 16.846], [9.539, 4.494, 21.554], [3.036, 7.987, 23.141], [6.098, 8.18, 18.076], [1.655, 7.265, 16.828], [9.543, 7.986, 21.556], [0.325, 2.885, 19.972], [3.032, 0.987, 23.138], [6.811, 0.989, 21.752], [10.104, 4.707, 19.344], [0.45, 9.736, 22.036], [5.7, 6.238, 22.04], [0.731, 7.909, 18.643], [8.048, 7.881, 17.7], [9.536, 0.993, 21.553], [1.565, 4.488, 21.751], [9.576, 9.74, 23.504], [9.574, 2.741, 23.505], [8.488, 4.143, 18.447], [9.578, 6.238, 23.511], [7.472, 2.155, 16.177], [6.818, 9.718, 14.478], [9.139, 3.297, 16.772], [9.852, 0.053, 16.398], [6.815, 4.49, 21.75], [4.752, 8.912, 15.987], [2.876, 8.755, 18.638], [3.712, 4.592, 13.209], [4.286, 0.988, 21.555], [7.137, 6.238, 23.568], [4.327, 9.739, 23.513], [0.104, 1.994, 15.951], [4.573, 7.965, 19.388], [8.282, 0.989, 23.137], [2.706, 1.051, 15.833], [4.327, 6.236, 23.509], [8.286, 7.987, 23.14], [1.57, 7.988, 21.749], [3.032, 4.486, 23.139], [7.134, 2.74, 23.566], [6.817, 7.987, 21.751], [5.696, 2.739, 22.039], [7.136, 9.737, 23.566], [0.376, 0.961, 19.346], [6.751, 6.46, 13.661], [5.698, 9.737, 22.04], [4.585, 0.32, 17.599], [0.349, 9.53, 19.887], [0.447, 2.738, 22.036], [1.934, 2.866, 13.128], [8.284, 4.489, 23.139], [1.561, 0.987, 21.749], [2.954, 9.774, 16.646], [0.449, 6.239, 22.04], [5.164, 2.676, 19.702], [4.786, 4.513, 18.843], [4.292, 7.994, 21.558], [4.324, 2.738, 23.508], [2.416, 0.391, 13.061], [6.15, 10.467, 16.2], [8.701, 4.638, 15.425], [1.547, 5.902, 14.616], [2.317, 1.508, 18.726], [5.407, 6.15, 19.915], [7.849, 2.044, 12.339], [4.255, 6.478, 17.689], [1.909, 4.746, 13.292], [5.359, 7.27, 16.474], [7.923, 9.895, 17.029], [9.486, 1.344, 18.098], [3.937, 2.621, 14.003], [10.396, 9.694, 14.732], [7.993, 6.081, 14.842], [5.181, 1.754, 15.488], [5.763, 3.918, 14.564], [0.449, 7.791, 15.054], [5.764, 3.946, 17.203], [7.631, 8.596, 13.148], [7.145, 6.833, 16.258], [5.227, 5.491, 13.715]]}, "structure_after_r2SCAN": {"cell_angstrom": [10.5, 10.5, 29.0], "elements": "O Si O Si O O O Si Si Si Si O O O O O O O Si O O O O O O O O Si Si O O O Si Si Si Si O O O O O Si O Si Si O O Si O O O Si Si Si O O Si O O O O O O O O O O Si Si O O Si O O O O Hf O Hf O Hf O O O O O O O Hf O O O O Hf O Hf Hf Hf Hf Hf O O O O O O O O Hf Hf O O O O O O O O Hf Hf O O Hf O Hf O O Hf O Hf O Hf O O Hf O Hf O Hf Hf O Hf O O O Zr O O O O O O Al Al O O Zr O Al O O Zr O Zr O Al", "tags": "1110001101110111100011001101110100101100111100011110000000010000010000011221121111111212211212212211222212111121112221121222222221121121221211221111111111111111111111", "positions_angstrom": [[6.141, 4.2, 11.827], [1.631, 1.598, 12.186], [6.539, 2.418, 10.093], [8.991, 2.382, 6.534], [5.299, 9.043, 7.433], [9.316, 6.219, 5.448], [1.239, 10.155, 17.187], [6.38, 3.009, 15.729], [4.609, 7.704, 8.016], [0.806, 5.48, 10.442], [6.438, 2.572, 11.718], [1.33, 8.532, 12.26], [9.418, 9.768, 7.796], [3.89, 8.781, 12.13], [7.0, 5.559, 9.876], [1.547, 6.941, 10.157], [4.376, 5.028, 9.766], [3.86, 3.095, 8.321], [1.38, 1.75, 6.893], [6.755, 5.609, 5.44], [0.868, 5.191, 12.005], [4.631, 7.858, 9.646], [10.026, 8.776, 5.447], [5.055, 3.831, 6.182], [5.179, 1.896, 12.447], [8.787, 1.06, 10.067], [8.08, 2.36, 7.888], [5.016, 8.025, 11.231], [1.152, 8.436, 10.636], [0.044, 1.492, 11.979], [10.437, 7.407, 7.646], [9.324, 7.254, 14.052], [5.292, 5.45, 6.114], [2.692, 6.386, 6.465], [2.502, 0.637, 9.519], [8.342, 5.941, 9.074], [5.091, 6.436, 11.718], [9.748, 5.534, 9.858], [0.071, 2.704, 6.806], [8.96, 0.892, 5.83], [1.795, 4.362, 9.758], [2.605, 9.274, 13.001], [10.128, 8.627, 10.142], [9.011, 1.026, 11.683], [9.948, 10.167, 6.297], [8.339, 5.241, 7.633], [8.464, 3.611, 5.615], [7.535, 1.527, 9.161], [8.813, 10.048, 12.239], [2.552, 8.843, 14.561], [6.451, 8.626, 11.54], [4.161, 2.634, 6.799], [5.199, 0.071, 7.948], [8.218, 5.172, 6.014], [0.951, 0.298, 6.295], [2.693, 2.35, 6.128], [10.4, 7.28, 6.015], [2.547, 5.174, 7.558], [3.906, 0.121, 8.926], [1.88, 9.697, 9.952], [8.208, 7.57, 8.915], [5.4, 6.366, 7.481], [3.919, 6.022, 5.431], [6.625, 0.3, 8.656], [1.715, 1.569, 8.456], [2.47, 1.62, 10.796], [4.995, 1.237, 6.822], [9.597, 8.398, 8.645], [3.162, 4.442, 8.886], [3.12, 7.67, 7.359], [1.366, 6.71, 5.613], [5.66, 5.264, 10.694], [4.682, 6.286, 15.019], [2.254, 9.802, 23.315], [2.256, 6.304, 23.319], [9.508, 6.845, 18.642], [2.089, 2.677, 16.769], [2.253, 2.801, 23.315], [3.084, 5.699, 16.185], [1.239, 6.325, 19.565], [4.465, 1.04, 19.237], [3.027, 3.778, 15.407], [0.691, 4.172, 17.29], [3.302, 4.266, 17.839], [5.562, 9.875, 19.722], [4.66, 4.554, 21.306], [10.118, 8.297, 16.692], [9.909, 4.56, 21.304], [3.405, 8.053, 22.891], [6.332, 8.33, 17.767], [1.861, 7.252, 16.692], [9.913, 8.052, 21.306], [0.66, 2.961, 19.725], [3.402, 1.052, 22.888], [7.18, 1.055, 21.502], [10.344, 4.783, 19.133], [0.819, 9.802, 21.786], [6.07, 6.304, 21.79], [0.978, 7.959, 18.446], [8.286, 7.88, 17.499], [9.906, 1.058, 21.303], [1.934, 4.554, 21.501], [9.946, 9.806, 23.254], [9.944, 2.806, 23.255], [8.735, 4.146, 18.272], [9.947, 6.304, 23.261], [7.734, 2.124, 16.015], [7.041, 9.573, 14.399], [9.369, 3.3, 16.602], [10.088, 0.093, 16.178], [7.184, 4.555, 21.5], [4.907, 8.943, 15.784], [3.15, 8.815, 18.418], [3.839, 4.538, 13.097], [4.656, 1.053, 21.305], [7.507, 6.303, 23.318], [4.697, 9.805, 23.263], [0.345, 2.022, 15.77], [4.866, 8.041, 19.146], [8.651, 1.054, 22.887], [2.982, 1.194, 15.578], [4.697, 6.301, 23.259], [8.656, 8.053, 22.889], [1.939, 8.053, 21.499], [3.402, 4.551, 22.889], [7.503, 2.806, 23.316], [7.187, 8.052, 21.501], [6.066, 2.805, 21.789], [7.505, 9.802, 23.316], [0.588, 1.028, 19.167], [6.94, 6.389, 13.479], [6.067, 9.803, 21.79], [4.828, 0.38, 17.4], [0.677, 9.594, 19.664], [0.817, 2.804, 21.786], [2.011, 2.871, 13.102], [8.654, 4.554, 22.889], [1.931, 1.053, 21.499], [3.191, 9.891, 16.469], [0.819, 6.305, 21.79], [5.466, 2.721, 19.486], [5.075, 4.567, 18.669], [4.662, 8.059, 21.308], [4.693, 2.803, 23.258], [2.41, 0.376, 12.952], [6.403, 10.423, 16.086], [8.869, 4.583, 15.228], [1.748, 5.934, 14.489], [2.574, 1.504, 18.492], [5.773, 6.24, 19.659], [7.89, 2.078, 12.297], [4.53, 6.526, 17.498], [2.06, 4.734, 13.196], [5.579, 7.315, 16.231], [8.21, 9.91, 16.872], [9.723, 1.393, 17.907], [4.037, 2.549, 13.994], [10.527, 9.664, 14.53], [8.177, 6.028, 14.657], [5.477, 1.682, 15.302], [5.922, 3.873, 14.422], [0.638, 7.778, 14.912], [5.996, 3.899, 17.023], [7.83, 8.53, 13.016], [7.365, 6.82, 16.073], [5.383, 5.427, 13.557]]}, "run_times": ["melt and quench of 2 cells with the learned potential PET-MAD, 64 runs (166 atoms): 2,160 to 4,729 s each on 4 vCPUs (Intel Xeon).", "r²SCAN relaxation, 128 runs (166 atoms): 83 to 837 s each on 16 vCPUs (AMD EPYC, Intel Xeon).", "HSE06 single point, 4 runs (166 atoms): 379 to 714 s each on 16 vCPUs (AMD EPYC, Intel Xeon)."]}